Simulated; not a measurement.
{"formula": "Fe2Co3Ge", "space_group": "P-3m1", "property": "magnetic moments under pressure", "method": {"name": "r²SCAN, from cells of slightly less and more volume with the shape and atoms relaxed, at 0 K", "program": "dft", "known_error": "In our tests of r²SCAN on three strongly magnetic metals, the net moment's fall with pressure was within 12% of the measured one in two of them, but three times too small in YFe₂, and in 29 crystals whose d ln m/d ln V was 1 or more, another meta-GGA found no magnetic order in half, and typically differed by a factor of two in the rest."}, "notes": ["The remaining notes are on the crystal's structure and ground state.", "r²SCAN puts the magnetic metals Cr, Fe and Co too low in energy beside many of their compounds, so one that has been made can seem unstable, most of all where that element is among its competing phases.", "r²SCAN can give a metal moments that are too large, or that the real one lacks, and can choose the wrong order."], "structure": {"cell": {"a": 4.025, "c": 9.889}, "sites": [["Fe", "1a", 0, 0, 0], ["Fe", "1b", 0, 0, 0.5], ["Fe", "2d", "1/3", "2/3", 0.1661], ["Co", "2c", 0, 0, 0.2479], ["Co", "2d", "1/3", "2/3", 0.4168], ["Co", "2d", "1/3", "2/3", 0.9195], ["Ge", "2d", "1/3", "2/3", 0.667]], "relaxed_in": "r²SCAN", "starting_structure": "a calculated one from the Alexandria database"}, "values": {"log_moment_slope_with_log_volume": 0.37, "hydrostatic_bulk_modulus_GPa": 200}, "ground_state": {"method": "r²SCAN", "program": "dft", "energy_above_hull_meV_per_atom": 2, "magnetic_order": "ferromagnetic"}, "notes_on_the_results": {"notes": ["With 2% less and more volume (steps of 0.02 in ln V), and the shape and atoms relaxed, in the same magnetic order, the pressure changes by +4.18 and −3.81 GPa, which is a bulk modulus of 200 GPa. Each 1% of volume changes a by 0.33% and c by 0.35%.", "The integral of the spin density's size, which is 2.00 μB per atom, changes by −0.74% when squeezed and by +0.72% when stretched, so d ln m/d ln V is 0.37. The net moment changes by −0.051 and +0.047 μB per formula unit."]}, "run_times": {"this_property": ["r²SCAN relaxation in a fixed cell, 5 runs (12 atoms, 576 k-points, spin-polarised): from 19 s (1 step) to 35 s (4 steps) on 16 vCPUs (AMD EPYC), summing to 2.4 min."]}}